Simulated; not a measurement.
{"formula": "Mg3Bi2", "space_group": "P-3m1", "property": "relaxed structure and ground state", "method": {"name": "PBE0", "program": "dft", "in_general": "The crystal is relaxed with density functional theory in a plane-wave PAW code, using PBE0, a hybrid functional with a quarter of exact exchange, with spin. DFT starts from a learned potential's guess (PET-MAD or PET-OMat) where that lies near the starting structure, and from the starting structure too where the guess goes far. A few collinear magnetic orders are tried wherever a moment survives, and the relaxation keeps the starting symmetry unless such an order lowers it. All this is at 0 K, for perfectly ordered crystals, without zero-point energy, spin–orbit coupling, a Hubbard U or long-range dispersion forces. Here r²SCAN relaxes each crystal first and searches its magnetic orders. PBE0 then relaxes it again on a coarser k-mesh, and its energy is corrected to the usual mesh by the change that r²SCAN shows between the two. In HSE06, where we tested it, that leaves an error of about 2 meV per atom in an insulator, and up to 20 in a metal. Where both functionals give a crystal no moments and a gap of over 0.15 eV, and r²SCAN shows that the coarser mesh displaces its structure, that is corrected in the same way.", "caveats": ["Spin–orbit coupling, which is left out, may narrow or close this gap. In our tests on 266 insulators with bismuth, pooled over methods from PBE and r²SCAN to hybrids and G₀W₀, it took 0.45 eV off the gap in the median, and up to 1.7."]}, "structure": {"cell": {"a": 4.666, "c": 7.369}, "sites": [["Mg", "1a", 0, 0, 0], ["Mg", "2d", "1/3", "2/3", 0.3704], ["Bi", "2d", "1/3", "2/3", 0.7776]], "relaxed_in": "PBE0", "starting_structure": "a calculated one from the Materials Project", "before_relaxation": {"space_group": "P-3m1", "cell": {"a": 4.676, "c": 7.407}, "sites": [["Mg", "1a", 0, 0, 0], ["Mg", "2d", "1/3", "2/3", 0.37], ["Bi", "2d", "1/3", "2/3", 0.777]]}}, "values": {"volume_Å3_per_atom": 27.79, "density_g_per_cm3": 5.87, "formation_energy_eV_per_atom": -0.335, "band_gap_eV": 0.73, "least_direct_gap_eV": 0.79, "magnetic_order": "none"}, "notes_on_the_results": {"notes": ["Relaxed Mg₃Bi₂: space group P-3m1, 5 atoms in the primitive cell, 27.79 Å³ per atom, 5.87 g/cm³", "Neighbours: Mg1 has 6 Bi at 3.15 Å [octahedron, angles 85 to 95°]. Mg2 has 4 Bi (3 at 2.91 and 1 at 3.00 Å) and 3 Mg at 3.30 Å. Bi has 7 Mg (3 at 2.91, 1 at 3.00 and 3 at 3.15 Å).", "Formation energy: −0.335 eV per atom, from hcp Mg (space group P6_3/mmc) and rhombohedral Bi (space group R-3m).", "Magnetism: no moments.", "r²SCAN had relaxed the crystal to 27.92 Å³ per atom.", "Band gap (PBE0): 0.73 eV, indirect, from Γ to a point near k = (0.42, 0, 0.33). The least direct gap is 0.79 eV, at Γ. Spin–orbit coupling, which is left out, may narrow or close this gap. In our tests on 266 insulators with bismuth, pooled over methods from PBE and r²SCAN to hybrids and G₀W₀, it took 0.45 eV off the gap in the median, and up to 1.7. On this structure r²SCAN's gap is 0.24 eV, and its least direct gap is 0.41 eV. Here k is in the reciprocal axes of the conventional cell."]}, "run_times": {"this_calculation": ["r²SCAN single point, 6 runs (5 atoms): from 3 s (108 k-points, light settings) to 5 s (384 k-points) on 4 vCPUs (AMD EPYC), summing to 23 s.", "r²SCAN relaxation (5 atoms, 196 k-points, 4 steps): 6 s on 4 vCPUs (AMD EPYC).", "PBE0 relaxation (5 atoms, 75 k-points, 4 steps): 30 s on 16 vCPUs (Intel Xeon).", "r²SCAN single point with band energies, 4 runs (5 atoms, 240 k-points): from 4 s (bands at 4 k-points) to 8 s (bands at 118 k-points) on 4 vCPUs (AMD EPYC), summing to 22 s.", "PBE0 single point (5 atoms, 144 k-points): 13 s on 16 vCPUs (AMD EPYC).", "PBE0 single point with band energies, 2 runs (5 atoms, 144 k-points): 17 s (bands at 4 k-points) and 24 s (bands at 2 k-points) on 16 vCPUs.", "Together these used 26 vCPU-minutes."]}}